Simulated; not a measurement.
{"formula": "BaDy2PdO5", "space_group": "P4/mbm", "property": "lattice thermal conductivity", "of": {"temperature_K": 300}, "method": {"name": "the phonons' Boltzmann equation with three-phonon, four-phonon and isotope scattering, and wave-like tunnelling between branches, on forces from r²SCAN", "program": "Our DFT code, phono3py 4.13 and FourPhonon 1.3, with our own scripts for the force constants", "known_error": "In our test of r²SCAN near 300 K on 44 crystals that are bonded in three dimensions, it lay typically 13% above single crystals' measured values and 50% above polycrystals', and one in ten was off by a factor of 2."}, "notes": ["The conductivity is a mean over directions, for the perfect lattice as it is at 0 K, whether or not that survives to this temperature.", "The force constants were fitted to the forces in 66 randomly displaced supercells, with Born charges found by perturbation theory in our DFT code with r²SCAN.", "The strongest bonds set the cubic forces' share, which says little of a loosely held atom.", "The carriers' medians are weighted by the heat that each mode carries, and that of the free path needn't be the product of the other two. These medians follow whichever modes still carry the heat, so more scattering can raise them.", "Branches are counted from the lowest at each wavevector.", "The phonons' mesh has 441 wavevectors, and a listed mode's share of the heat is that of all its equivalent wavevectors together. The modes nearest Γ also stand for the longer waves that the mesh misses, so their shares, and those of the lowest frequencies, depend on the mesh.", "Tunnelling between branches is in the conductivity, and is left out of the shares of the heat and of the medians.", "The 4f levels of Dy, which scatter phonons and hold heat in a real crystal, are left out.", "Wavevectors q are in the reciprocal axes of the conventional cell.", "Our tests of these vibrations against measurement had no crystal with a partly filled 4f shell in the core.", "The remaining notes are on the crystal's structure and ground state.", "Dy is calculated as trivalent, with its 4f electrons held in the core, so their moment and levels are left out. Its PAW file is pslibrary's, regenerated with an added f projector that was set by agreement with VASP.", "The gap in r²SCAN is usually too narrow, but the 4f levels that are left out, above all Pr's and Tb's, can really lie inside a wide gap, and make the real one narrower still."], "structure": {"cell": {"a": 6.512, "c": 5.855}, "sites": [["Ba", "2a", 0, 0, 0], ["Dy", "4h", 0.1731, 0.6731, 0.5], ["Pd", "2d", 0, 0.5, 0], ["O", "2b", 0, 0, 0.5], ["O", "8k", 0.3591, 0.8591, 0.259]], "relaxed_in": "r²SCAN", "starting_structure": "a measured one from the Crystallography Open Database"}, "values": {"conductivity_W_per_m_K": 3.2, "conductivity_by_axis_W_per_m_K": {"a": 2.9, "b": 2.9, "c": 3.9}, "isotopically_pure_conductivity_W_per_m_K": 3.2, "conductivity_in_100_nm_grains_W_per_m_K": 2.6, "conductivity_by_axis_within_one_100_nm_grain_W_per_m_K": {"a": 2.4, "b": 2.4, "c": 3.1}, "frequency_below_which_heat_is_carried_in_100_nm_grains_cm-1": {"50%": 81, "90%": 338}, "percent_of_heat_by_the_lowest_three_branches_in_100_nm_grains": 48, "lattice_thermal_diffusivity_mm2_per_s": 1.3, "isochoric_heat_capacity_MJ_per_m3_K": 2.51, "heat_carriers": {"median_free_path_nm": 10, "median_speed_km_per_s": 2.5, "median_lifetime_ps": 4.6, "percent_of_heat_capacity_that_carries_half_the_heat": 1.5}, "frequency_below_which_heat_is_carried_cm-1": {"50%": 62, "90%": 297}, "percent_of_heat_by_frequency_cm-1": {"0 to 50": 39, "50 to 100": 26, "100 to 150": 12, "150 to 200": 6, "200 to 250": 4, "250 to 300": 2, "300 to 350": 2, "350 to 400": 2, "400 to 450": 2, "over 450": 4}, "percent_of_heat_by_branch": {"1": 17, "2": 22, "3": 19, "4": 2, "5": 3, "6": 1, "7 to 54": 36}, "modes_that_carry_the_most_heat": [{"branch": 3, "at": "q = (0, 0, 1/9)", "equivalent_wavevectors": 2, "frequency_cm-1": 36, "speed_km_per_s": 5.6, "lifetime_ps": 35, "percent_of_heat": 4.9}, {"branch": 2, "at": "q = (1/7, 0, 1/9)", "equivalent_wavevectors": 8, "frequency_cm-1": 30, "speed_km_per_s": 3.0, "lifetime_ps": 27, "percent_of_heat": 4.0}, {"branch": 3, "at": "q = (1/7, 0, 1/9)", "equivalent_wavevectors": 8, "frequency_cm-1": 49, "speed_km_per_s": 4.8, "lifetime_ps": 9.8, "percent_of_heat": 4.0}, {"branch": 3, "at": "q = (1/7, 0, 0)", "equivalent_wavevectors": 4, "frequency_cm-1": 37, "speed_km_per_s": 4.9, "lifetime_ps": 14, "percent_of_heat": 3.6}, {"branch": 2, "at": "q = (1/7, 0, 0)", "equivalent_wavevectors": 4, "frequency_cm-1": 23, "speed_km_per_s": 3.0, "lifetime_ps": 30, "percent_of_heat": 2.9}, {"branch": 1, "at": "q = (1/7, 0, 1/9)", "equivalent_wavevectors": 8, "frequency_cm-1": 28, "speed_km_per_s": 2.8, "lifetime_ps": 17, "percent_of_heat": 2.4}, {"branch": 3, "at": "q = (1/7, 1/7, 1/9)", "equivalent_wavevectors": 8, "frequency_cm-1": 62, "speed_km_per_s": 4.6, "lifetime_ps": 6.5, "percent_of_heat": 2.2}, {"branch": 2, "at": "q = (1/7, 1/7, 1/9)", "equivalent_wavevectors": 8, "frequency_cm-1": 37, "speed_km_per_s": 2.9, "lifetime_ps": 17, "percent_of_heat": 2.2}], "heat_capacity_weighted_anharmonic_linewidth_percent_of_frequency": 3.1, "cubic_forces_at_classical_thermal_displacements_percent_of_harmonic": 15, "four_phonon_percent_of_heat_carrying_phonons_scattering": 9, "tunnelling_percent_of_conductivity": 14}, "ground_state": {"method": "r²SCAN", "program": "our DFT code", "energy_above_hull_meV_per_atom": 0, "magnetic_order_without_4f_moments": "none"}, "notes_on_the_results": {"notes": ["The conductivity would be 9% higher without four-phonon scattering, and unchanged in the relaxation-time approximation.", "Our own correction for the longest sound waves, which phono3py's mesh samples poorly, gives 11% of the conductivity.", "The grains' walls are taken to scatter every phonon. The conductivity in grains includes 0.46 W/(m K) of tunnelling, which was calculated again with the walls' scattering added to the modes' widths. The values by axis within one grain include tunnelling.", "Tunnelling isn't calculated again for the mean values without four-phonon scattering and with one isotope of each element, but is held at 0.45 W/(m K).", "By the fitted force constants, the lowest optical mode at Γ is 73 cm⁻¹, moving the atoms mostly perpendicular to c, with 100% of its kinetic energy on Dy; and the lowest mode of the waves that double the cell, at X, is 64 cm⁻¹, moving the atoms mostly along c, with 44% of its kinetic energy on Ba and 42% on Dy. A mode can be low because its atoms are heavy, so these shares needn't show which atom is held most loosely.", "A separate calculation of its harmonic spectrum, by frozen waves, found no imaginary mode at its own wavevectors."]}, "run_times": {"this_property": ["Drawing of randomly displaced supercells: 2 s on 4 vCPUs (AMD EPYC).", "Our DFT code, r²SCAN single point, 64 runs: from 9 s (72 atoms, 4 k-points) to 32 s (90 atoms, 2×2×2 k-mesh) on 16 vCPUs (AMD EPYC), summing to 17 min.", "Our DFT code, r²SCAN single point, 6 runs (54 atoms): from 24 s (4 k-points) to 32 s (6 k-points) on 4 vCPUs (AMD EPYC), summing to 2.9 min.", "Our DFT code, r²SCAN DFPT permittivity and Born charges with their ground state (18 atoms, 54 k-points, 96-point k-mesh for the field's response in a reduced basis): 2.0 min on 16 vCPUs (AMD EPYC).", "phono3py and FourPhonon, phonon Boltzmann transport with three-phonon scattering and randomly sampled four-phonon processes, after a fit of force constants to given forces (18 atoms, 441 three-phonon q-points): 8.0 min on 16 vCPUs (Intel Xeon).", "Together these used 7.4 vCPU-hours."]}}